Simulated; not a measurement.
{"series": "Core levels after adsorption of RuCp2 on hydroxylated crystalline oxides", "what_changes": "the oxide", "about": "These values are gathered from the members' own records, and the series may have further members that aren't given here. A pair of members is compared in the methods that have both. The methods disagree on it if two put it in opposite orders, each by more than any stated margin, and it's otherwise too close to tell if one is within that margin. Signs are counted likewise. A percentage is null where the mean size is within the margin. Agreement between methods doesn't show that they're right.", "quantities": [{"quantity": "Ru 3d5/2 binding energy from the clean face's vacuum level, in eV", "methods_and_checks": ["Plane-wave PAW DFT in VASP 6.6.1, as the difference of total energies with and without a core hole, corrected on a surface for the hole's periodic images. Each functional takes the same structure, which r²SCAN+rVV10 in our DFT code relaxed, mostly from a learned potential's proposal. Each element's binding energies are tied to one measured line, so the functionals' agreement on their size shows little, and it's their changes between members that test them. The runs have a frozen core, and on our test molecules r²SCAN's 2p shifts of Al, Si, P and S were on average 6 to 7% larger than all-electron PySCF's, by up to 0.6 eV, and some metals' were off by as large a share or more. A small shift whose initial- and final-state parts nearly cancel can be off by a larger one. A member with unlike atoms of an element gives the sort that its note names. Unless the quantity names an element, that atom can be of another element from one member to the next, as the one that binds comes first. Outside metals each face has its own zero, its vacuum level, so a change of binding energy between faces includes that of their potentials, and spectra wouldn't show it as it stands. Members can differ in their site and coverage, and their own records have the known errors."], "members": [{"member": "hydroxylated α-Al₂O₃(0001), with 15.3 bridging OH per nm²", "note": "3d5/2 of Ru in RuCp2 (which has no bond to the surface), bonded to 10 C; its sort is unchecked against measurements", "r²SCAN": 284.94, "HSE06": 284.92, "PBEsol": 284.85}, {"member": "α-cristobalite SiO₂(101) with 4.9 single silanols per nm²", "note": "3d5/2 of Ru in RuCp2 (which has no bond to the surface), bonded to 10 C; its sort is unchecked against measurements", "r²SCAN": 285.95, "HSE06": 285.94, "PBEsol": 285.87}, {"member": "hydroxylated monoclinic HfO₂(-111), with 2.3 terminal OH and 2.3 bridging OH per nm²", "note": "3d5/2 of Ru in RuCp2, bonded to 10 C; its sort is unchecked against measurements", "r²SCAN": 285.48, "HSE06": 285.49, "PBEsol": 285.36}], "agreement": {"margin": 0.1, "all methods": {"on_each_member's_sign": {"agree": 3, "disagree": 0}, "on_each_pair's_order": {"agree": 3, "disagree": 0}}, "HSE06 against r²SCAN": {"on_each_member's_sign": {"agree": 3, "disagree": 0}, "on_each_pair's_order": {"agree": 3, "disagree": 0}, "mean_difference": -0.00667, "mean_absolute_difference_as_percent_of_the_mean_size": 0.0, "mean_absolute_difference_in_changes_between_members_as_percent_of_their_mean_size": 3.0}, "PBEsol against r²SCAN": {"on_each_member's_sign": {"agree": 3, "disagree": 0}, "on_each_pair's_order": {"agree": 3, "disagree": 0}, "mean_difference": -0.0967, "mean_absolute_difference_as_percent_of_the_mean_size": 0.0, "mean_absolute_difference_in_changes_between_members_as_percent_of_their_mean_size": 4.0}}}, {"quantity": "shift from free RuCp2's Ru bonded to 10 C, in eV", "methods_and_checks": ["Plane-wave PAW DFT in VASP 6.6.1, as the difference of total energies with and without a core hole, corrected on a surface for the hole's periodic images. Each functional takes the same structure, which r²SCAN+rVV10 in our DFT code relaxed, mostly from a learned potential's proposal. Each element's binding energies are tied to one measured line, so the functionals' agreement on their size shows little, and it's their changes between members that test them. The runs have a frozen core, and on our test molecules r²SCAN's 2p shifts of Al, Si, P and S were on average 6 to 7% larger than all-electron PySCF's, by up to 0.6 eV, and some metals' were off by as large a share or more. A small shift whose initial- and final-state parts nearly cancel can be off by a larger one. A member with unlike atoms of an element gives the sort that its note names. Unless the quantity names an element, that atom can be of another element from one member to the next, as the one that binds comes first. Outside metals each face has its own zero, its vacuum level, so a change of binding energy between faces includes that of their potentials, and spectra wouldn't show it as it stands. Members can differ in their site and coverage, and their own records have the known errors."], "members": [{"member": "hydroxylated α-Al₂O₃(0001), with 15.3 bridging OH per nm²", "note": "3d5/2 of Ru in RuCp2 (which has no bond to the surface), bonded to 10 C; counted from free RuCp2's Ru bonded to 10 C; its sort is unchecked against measurements", "r²SCAN": -0.83, "HSE06": -0.85, "PBEsol": -0.87}, {"member": "α-cristobalite SiO₂(101) with 4.9 single silanols per nm²", "note": "3d5/2 of Ru in RuCp2 (which has no bond to the surface), bonded to 10 C; counted from free RuCp2's Ru bonded to 10 C; its sort is unchecked against measurements", "r²SCAN": 0.18, "HSE06": 0.17, "PBEsol": 0.15}, {"member": "hydroxylated monoclinic HfO₂(-111), with 2.3 terminal OH and 2.3 bridging OH per nm²", "note": "3d5/2 of Ru in RuCp2, bonded to 10 C; counted from free RuCp2's Ru bonded to 10 C; its sort is unchecked against measurements", "r²SCAN": -0.28, "HSE06": -0.28, "PBEsol": -0.36}], "agreement": {"margin": 0.1, "all methods": {"on_each_member's_sign": {"agree": 3, "disagree": 0}, "on_each_pair's_order": {"agree": 3, "disagree": 0}}, "HSE06 against r²SCAN": {"on_each_member's_sign": {"agree": 3, "disagree": 0}, "on_each_pair's_order": {"agree": 3, "disagree": 0}, "mean_difference": -0.01, "mean_absolute_difference_as_percent_of_the_mean_size": 2.3, "mean_absolute_difference_in_changes_between_members_as_percent_of_their_mean_size": 2.0}, "PBEsol against r²SCAN": {"on_each_member's_sign": {"agree": 3, "disagree": 0}, "on_each_pair's_order": {"agree": 3, "disagree": 0}, "mean_difference": -0.05, "mean_absolute_difference_as_percent_of_the_mean_size": 11.6, "mean_absolute_difference_in_changes_between_members_as_percent_of_their_mean_size": 5.0}}}, {"quantity": "C 1s binding energy from the clean face's vacuum level, in eV", "methods_and_checks": ["Plane-wave PAW DFT in VASP 6.6.1, as the difference of total energies with and without a core hole, corrected on a surface for the hole's periodic images. Each functional takes the same structure, which r²SCAN+rVV10 in our DFT code relaxed, mostly from a learned potential's proposal. Each element's binding energies are tied to one measured line, so the functionals' agreement on their size shows little, and it's their changes between members that test them. The runs have a frozen core, and on our test molecules r²SCAN's 2p shifts of Al, Si, P and S were on average 6 to 7% larger than all-electron PySCF's, by up to 0.6 eV, and some metals' were off by as large a share or more. A small shift whose initial- and final-state parts nearly cancel can be off by a larger one. A member with unlike atoms of an element gives the sort that its note names. Unless the quantity names an element, that atom can be of another element from one member to the next, as the one that binds comes first. Outside metals each face has its own zero, its vacuum level, so a change of binding energy between faces includes that of their potentials, and spectra wouldn't show it as it stands. Members can differ in their site and coverage, and their own records have the known errors."], "members": [{"member": "hydroxylated α-Al₂O₃(0001), with 15.3 bridging OH per nm²", "note": "1s of C in RuCp2 (which has no bond to the surface), bonded to H, 2 C and Ru; its sort is unchecked against measurements", "r²SCAN": 289.22, "HSE06": 289.29, "PBEsol": 289.32}, {"member": "α-cristobalite SiO₂(101) with 4.9 single silanols per nm²", "note": "1s of C in RuCp2 (which has no bond to the surface), bonded to H, 2 C and Ru; its sort is unchecked against measurements", "r²SCAN": 290.22, "HSE06": 290.29, "PBEsol": 290.32}, {"member": "hydroxylated monoclinic HfO₂(-111), with 2.3 terminal OH and 2.3 bridging OH per nm²", "note": "1s of C in RuCp2, bonded to H, 2 C and Ru, and to Hf of the surface; its sort is unchecked against measurements", "r²SCAN": 289.7, "HSE06": 289.79, "PBEsol": 289.77}], "agreement": {"margin": 0.1, "all methods": {"on_each_member's_sign": {"agree": 3, "disagree": 0}, "on_each_pair's_order": {"agree": 3, "disagree": 0}}, "HSE06 against r²SCAN": {"on_each_member's_sign": {"agree": 3, "disagree": 0}, "on_each_pair's_order": {"agree": 3, "disagree": 0}, "mean_difference": 0.0767, "mean_absolute_difference_as_percent_of_the_mean_size": 0.0, "mean_absolute_difference_in_changes_between_members_as_percent_of_their_mean_size": 2.0}, "PBEsol against r²SCAN": {"on_each_member's_sign": {"agree": 3, "disagree": 0}, "on_each_pair's_order": {"agree": 3, "disagree": 0}, "mean_difference": 0.09, "mean_absolute_difference_as_percent_of_the_mean_size": 0.0, "mean_absolute_difference_in_changes_between_members_as_percent_of_their_mean_size": 3.0}}}, {"quantity": "shift from free RuCp2's C bonded to H, 2 C and Ru, in eV", "methods_and_checks": ["Plane-wave PAW DFT in VASP 6.6.1, as the difference of total energies with and without a core hole, corrected on a surface for the hole's periodic images. Each functional takes the same structure, which r²SCAN+rVV10 in our DFT code relaxed, mostly from a learned potential's proposal. Each element's binding energies are tied to one measured line, so the functionals' agreement on their size shows little, and it's their changes between members that test them. The runs have a frozen core, and on our test molecules r²SCAN's 2p shifts of Al, Si, P and S were on average 6 to 7% larger than all-electron PySCF's, by up to 0.6 eV, and some metals' were off by as large a share or more. A small shift whose initial- and final-state parts nearly cancel can be off by a larger one. A member with unlike atoms of an element gives the sort that its note names. Unless the quantity names an element, that atom can be of another element from one member to the next, as the one that binds comes first. Outside metals each face has its own zero, its vacuum level, so a change of binding energy between faces includes that of their potentials, and spectra wouldn't show it as it stands. Members can differ in their site and coverage, and their own records have the known errors."], "members": [{"member": "hydroxylated α-Al₂O₃(0001), with 15.3 bridging OH per nm²", "note": "1s of C in RuCp2 (which has no bond to the surface), bonded to H, 2 C and Ru; counted from free RuCp2's C bonded to H, 2 C and Ru; its sort is unchecked against measurements", "r²SCAN": -0.87, "HSE06": -0.88, "PBEsol": -0.9}, {"member": "α-cristobalite SiO₂(101) with 4.9 single silanols per nm²", "note": "1s of C in RuCp2 (which has no bond to the surface), bonded to H, 2 C and Ru; counted from free RuCp2's C bonded to H, 2 C and Ru; its sort is unchecked against measurements", "r²SCAN": 0.14, "HSE06": 0.12, "PBEsol": 0.11}, {"member": "hydroxylated monoclinic HfO₂(-111), with 2.3 terminal OH and 2.3 bridging OH per nm²", "note": "1s of C in RuCp2, bonded to H, 2 C and Ru, and to Hf of the surface; counted from free RuCp2's C bonded to H, 2 C and Ru; its sort is unchecked against measurements", "r²SCAN": -0.38, "HSE06": -0.38, "PBEsol": -0.44}], "agreement": {"margin": 0.1, "all methods": {"on_each_member's_sign": {"agree": 3, "disagree": 0}, "on_each_pair's_order": {"agree": 3, "disagree": 0}}, "HSE06 against r²SCAN": {"on_each_member's_sign": {"agree": 3, "disagree": 0}, "on_each_pair's_order": {"agree": 3, "disagree": 0}, "mean_difference": -0.01, "mean_absolute_difference_as_percent_of_the_mean_size": 2.2, "mean_absolute_difference_in_changes_between_members_as_percent_of_their_mean_size": 2.0}, "PBEsol against r²SCAN": {"on_each_member's_sign": {"agree": 3, "disagree": 0}, "on_each_pair's_order": {"agree": 3, "disagree": 0}, "mean_difference": -0.04, "mean_absolute_difference_as_percent_of_the_mean_size": 8.6, "mean_absolute_difference_in_changes_between_members_as_percent_of_their_mean_size": 3.0}}}]}